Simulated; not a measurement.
{"formula": "CaCuZn3", "space_group": "Cmcm", "property": "electric field gradients and quadrupole couplings", "method": {"name": "r²SCAN", "program": "dft", "known_error": "In our tests on 74 crystals, 83 quadrupole couplings of various elements lay typically 10% from the measured ones, and within 25% four times in five, though small ones can be far off."}, "notes": ["The gradients are for atoms at rest. Vzz is the tensor's principal value of largest size. A coupling is the size of eQVzz/h, for the isotope's tabulated quadrupole moment Q (Stone, IAEA, INDC(NDS)-0833, 2021). A site's number counts its element's sites in the structure's order."], "caution": "Some of these results are doubtful; see the notes after them.", "structure": {"cell": {"a": 5.912, "b": 11.78, "c": 4.931}, "sites": [["Ca", "4c", 0, 0.3935, 0.25], ["Cu", "4a", 0, 0, 0], ["Zn", "4c", 0, 0.8099, 0.25], ["Zn", "8g", 0.2223, 0.1482, 0.25]], "relaxed_in": "r²SCAN", "starting_structure": "a calculated one from the Alexandria database"}, "values": {"sites": {"Ca": {"Vzz_1e21_V_per_m2": -1.6, "asymmetry": 0.09, "isotope": "43Ca", "quadrupole_coupling_size_MHz": 1.58, "highest_NQR_line_MHz": 0.339}, "Cu": {"Vzz_1e21_V_per_m2": -3.27, "asymmetry": 0.37, "Vzz_axis": "along c (towards a neighbouring Cu)", "isotope": "63Cu", "quadrupole_coupling_size_MHz": 17.4, "highest_NQR_line_MHz": 8.89}, "Zn1": {"Vzz_1e21_V_per_m2": -3.26, "asymmetry": 0.36, "isotope": "67Zn", "quadrupole_coupling_size_MHz": 9.62, "highest_NQR_line_MHz": 2.82}, "Zn2": {"Vzz_1e21_V_per_m2": -5.35, "asymmetry": 0.0, "isotope": "67Zn", "quadrupole_coupling_size_MHz": 15.8, "highest_NQR_line_MHz": 4.73}}}, "ground_state": {"method": "r²SCAN", "program": "dft", "energy_above_hull_meV_per_atom": 56, "magnetic_order": "none"}, "notes_on_the_results": {"notes": ["By Löwdin's projections, Cu's d orbitals hold 9.80 electrons, and dxy + dx²−y² − (dxz + dyz)/2 − dz² is 0.00, with z along the axis of Vzz. These counts move charge from anions to cations, so they compare only between sites with like neighbours, and to about 0.03 electron. A positive imbalance makes Vzz more positive, but uneven p orbitals, which aren't counted, often outweigh it.", "At Ca, Zn1 and Zn2, a coarser mesh of k-points may change the gradient by up to a quarter, or by 0.04 × 10²¹ V/m² where it is small."]}, "run_times": {"this_property": ["r²SCAN single point with electric field gradients, 2 runs (10 atoms): 10 s (1,152 k-points) and 26 s (2,200 k-points) on 16 vCPUs.", "r²SCAN single point (10 atoms, 504 k-points): 49 s on 4 vCPUs (Intel Xeon).", "Together these used 13 vCPU-minutes."]}}